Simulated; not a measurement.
{"formula": "SrCaMgP2", "space_group": "Cmc2_1", "property": "effective masses", "method": {"name": "r²SCAN+rVV10 without spin–orbit coupling or phonons, as the bare bands' conductivity masses, averaged over each edge's carriers at 300 K", "program": "The DFT code and BoltzTraP2 26.3.1", "known_error": "In our tests against HSE06 with spin–orbit coupling, r²SCAN's mean masses were 8% off for the electrons of 12 semiconductors and 13% off for the holes of nine, which were mostly too light."}, "notes": ["A carrier's mass is the harmonic mean over directions.", "The distance to the next band is the least at one k-point, among the states within 0.1 eV of the edge.", "Coordinates of k are in the reciprocal axes of the conventional cell.", "The remaining notes are on the crystal's structure and ground state.", "The gap in r²SCAN+rVV10 is typically 20 to 30% too narrow, by our tests."], "structure": {"cell": {"a": 4.263, "b": 16.576, "c": 6.967}, "sites": [["Sr", "4a", 0, 0.2002, 0], ["Ca", "4a", 0, 0.0303, 0.3127], ["Mg", "4a", 0, 0.4048, 0.1521], ["P", "4a", 0, 0.1683, 0.5574], ["P", "4a", 0, 0.4431, 0.5201]], "relaxed_in": "r²SCAN+rVV10", "starting_structure": "a calculated one from the Open Quantum Materials Database"}, "values": {"electron_mass_mₑ": 0.38, "electron_masses_by_direction_mₑ": {"along a": 0.18, "along c": 0.76, "along b": 0.92}, "electron_density_of_states_mass_mₑ": 0.49, "effective_density_of_conduction_states_at_300_K_per_cm3": 8.6e+18, "conduction_bottom_at": "zone-boundary point k = (0, 1, 0)", "distance_to_the_next_conduction_band_eV": 1.28, "hole_mass_mₑ": 0.58, "hole_masses_by_direction_mₑ": {"along c": 0.27, "along b": 1.2, "along a": 1.5}, "hole_density_of_states_mass_mₑ": 0.8, "effective_density_of_valence_states_at_300_K_per_cm3": 1.8e+19, "valence_top_at": "Γ", "distance_to_the_next_valence_band_eV": 0.14}, "ground_state": {"method": "r²SCAN+rVV10", "program": "dft", "energy_above_hull_meV_per_atom": 0, "magnetic_order": "none"}, "run_times": {"this_property": ["r²SCAN+rVV10 single point with band energies (10 atoms, 48 k-points, bands at 51 k-points): 22 s on 4 vCPUs (AMD EPYC).", "r²SCAN+rVV10 single point with band energies, 5 runs (10 atoms, 48 k-points): from 11 s (bands at 162 k-points) to 14 s (bands at 251 k-points) on 16 vCPUs (AMD EPYC), summing to 63 s.", "BoltzTraP2, band interpolation and Boltzmann transport (10 atoms, 4 bands, 677 irreducible k-points): 19 s on 4 vCPUs (AMD EPYC).", "Together these used 20 vCPU-minutes."]}}